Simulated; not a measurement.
{"formula": "TaTeS", "space_group": "P2_1/m", "property": "orbital make-up of the electronic states", "method": {"name": "r²SCAN+rVV10, with Löwdin's projections of the states", "program": "our DFT code", "known_error": "In our tests on 61 crystals, our DFT code and VASP agreed within 0.05 eV on a centre and 1 point on a share nine times in ten, but another choice of orbitals often changes a share by 10 to 60% of itself, and typically moves a centre by 0.1 eV, or by 0.3 for an early metal's d and 0.7 for a metal's p."}, "notes": ["Our DFT code projects the states on free atoms' orbitals, made orthogonal by Löwdin's method, and our own script averages over energy, so counts and shares are approximate.", "A shell's centre is the mean energy of the middle 80% of its filled states, over all its element's atoms, and its marks are the means around their 10% and 90% points. Its count includes its share of the bonds, so a formally empty shell has one too.", "Energies are from the Fermi level, and states are counted down to −17 eV. A shell may have gaps between its marks, so its centre is a mean and needn't be a level. Weight in a distant band can pull a mark far out, and the centre too.", "Densities of states are of both spins, and are converged to about 5%, except beside narrow peaks and in dips. Those at the Fermi level are averaged over about 0.1 eV, so beside a steep edge they take in its tail.", "The rest of the states lies in shells that aren't named, such as most elements' outer s, or in no orbital, as between the atoms. Most metals' empty p shells aren't projected on, so their neighbours' counts and shares take in part of that weight.", "These states are calculated without spin–orbit coupling, which would split Ta 5d and Te 5p."], "values": {"filled_shells": {"Ta 5d": {"electrons_per_atom": 4.0, "centre_eV": -2.98, "lower_mark_eV": null, "upper_mark_eV": -0.4}, "Te 5s": {"electrons_per_atom": 1.8, "centre_eV": -11.18, "lower_mark_eV": -12.1, "upper_mark_eV": -7.5}, "Te 5p": {"electrons_per_atom": 4.2, "centre_eV": -2.72, "lower_mark_eV": -5.3, "upper_mark_eV": -0.7}, "S 3p": {"electrons_per_atom": 4.4, "centre_eV": -4.08, "lower_mark_eV": -5.7, "upper_mark_eV": -1.8}}, "states_at_the_fermi_level_per_eV_per_atom": 0.41, "mean_states_per_eV_per_atom_in_ranges_from_the_fermi_level": {"−1.5 to 0 eV": 0.58, "−0.3 to 0 eV": 0.55, "0 to 0.3 eV": 0.41, "0 to 1.5 eV": 0.36}, "shares_at_the_fermi_level_percent": {"Ta 5d": 61, "Te 5p": 21, "S 3p": 13, "Te 5s": 1, "the rest": 4}, "states_at_the_fermi_level_per_eV_per_atom_of_its_element": {"Ta 5d": 0.75, "Te 5s": 0.012, "Te 5p": 0.26, "S 3p": 0.16}}, "structure": {"cell": {"a": 6.497, "b": 3.454, "c": 6.242, "beta": 90.78}, "sites": [["Ta", "2e", 0.1878, 0.25, 0.0138], ["Te", "2e", 0.5737, 0.25, 0.2515], ["S", "2e", 0.9127, 0.25, 0.7391]], "relaxed_in": "r²SCAN+rVV10", "starting_structure": "a calculated one from the Alexandria database"}, "ground_state": {"method": "r²SCAN+rVV10", "program": "our DFT code", "energy_above_hull_meV_per_atom": 59, "magnetic_order": "none"}, "notes_on_the_results": {"notes": ["Part of Ta 5d lies far down, among the s bands, which pull its lower mark down to −8.5 eV, so that isn't given as a value.", "Within 1.5 eV of the Fermi level the density of states, per eV and atom and averaged over about 0.1 eV, is highest (0.94) at −0.45 eV. It stays above half of that from −0.83 to −0.08 eV. Within 1.5 eV of the Fermi level it is lowest (0.19) at +0.90 eV."]}, "run_times": {"this_property": ["Our DFT code, r²SCAN+rVV10 single point with density of states (6 atoms, 360 k-points, 2,090-point k-mesh for the density of states): 28 s on 16 vCPUs (AMD EPYC)."]}}